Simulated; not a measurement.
{"formula": "Sr2YMn2GaO7", "space_group": "Ima2", "property": "relaxed structure and formation energy", "method": {"name": "r²SCAN+U (U = 1.7 eV on Mn)", "program": "dft", "known_error": "On oxides and halides with a U in our tests, it missed measured formation enthalpies by 0.03 eV per atom and volumes by 1% on average. Its competing phases and elements may have used any of our builds. Put on one zero, their energies agreed within 0.13 meV per atom in nine of ten, but about one magnetic run in fifty ended in another state."}, "notes": ["The hull is built from a list of measured and predicted phases of these elements, in the same method. Most of those were relaxed by a learned potential and then loosely by DFT, which in a few left the potential's cell as it was.", "The energies of the metals with a U, and of O₂, F₂ and Cl₂, each have a shift that is fitted to measured formation enthalpies.", "A label such as O1 counts that element's sites, in the structure's order.", "Its gap is called direct or indirect in the zone of the magnetic cell, which is twice as large as the crystal's primitive cell and folds its bands.", "In our tests on oxides of divalent Mn or Ni, the gap in r²SCAN with a U was mostly too narrow, by up to 1.8 eV.", "r²SCAN+U can choose the wrong magnetic order, or give one to a crystal that really has none."], "structure": {"cell": {"a": 22.197, "b": 5.823, "c": 5.645}, "sites": [["Sr", "8c", 0.1531, 0.0283, 0], ["Y", "4a", 0, 0, 0.0041], ["Mn", "8c", 0.0808, 0.5039, 0.01], ["Ga", "4b", 0.25, 0.5764, 0.9761], ["O", "4b", 0.25, 0.6449, 0.6474], ["O", "8c", 0.0638, 0.2083, 0.2234], ["O", "8c", 0.0701, 0.7014, 0.3095], ["O", "8c", 0.1774, 0.0578, 0.5368]], "relaxed_in": "r²SCAN+U (U = 1.7 eV on Mn)", "before_relaxation": {"source": "a calculated one from the Materials Project", "space_group": "Ima2", "cell": {"a": 22.454, "b": 5.827, "c": 5.691}, "sites": [["Sr", "8c", 0.1511, 0.0268, 0], ["Y", "4a", 0, 0, 0.0119], ["Mn", "8c", 0.081, 0.5026, 0.0083], ["Ga", "4b", 0.25, 0.5768, 0.9711], ["O", "4b", 0.25, 0.6343, 0.6348], ["O", "8c", 0.0623, 0.2442, 0.2537], ["O", "8c", 0.066, 0.7468, 0.2617], ["O", "8c", 0.1774, 0.057, 0.5377]]}}, "values": {"formation_energy_eV_per_atom": -2.729, "energy_above_hull_meV_per_atom": 43, "band_gap_eV": 1.31, "gap_is_direct": false, "least_direct_gap_eV": 1.41, "density_g_per_cm3": 5.06, "volume_Å3_per_atom": 14.03, "magnetic_order": "antiferromagnetic", "kind_of_order_is_decided_in_this_method": true, "net_moment_μB_per_formula_unit": 0.0, "dimensions_of_bonding": 3, "is_polar": true, "nearest_neighbours_Å": {"Ga–O": 1.82, "Mn–O": 2.06, "Y–O": 2.24, "Sr–O": 2.48}, "neighbours": {"Sr": "8 O at 2.48 to 3.17 Å [1 more O at 3.46 Å]", "Y": "8 O (4 at 2.24, 2 at 2.72 and 2 at 2.90 Å) [distorted YO₈ cube]", "Mn": "5 O at 2.06 to 2.18 Å [MnO₅ square pyramid]", "Ga": "4 O (2 at 1.82, 1 at 1.89 and 1 at 1.90 Å) [GaO₄ tetrahedron, angles 106 to 124°]", "O1": "2 Ga at 1.89 and 1.90 Å (133° apart) and 2 Sr at 2.52 Å", "O2 and O3": "2 Mn at 2.06 to 2.13 Å, 2 Y (1 at 2.24 and 1 at 2.72 to 2.90 Å) and 2 Sr (1 at 2.52 to 2.57 and 1 at 2.95 to 3.17 Å)", "O4": "1 Ga at 1.82 Å, 1 Mn at 2.18 Å (Ga–O–Mn 142°) and 3 Sr (1 at 2.48, 1 at 2.68 and 1 at 3.08 Å)"}, "shortest_distances_of_other_pairs_Å": {"Sr–Mn": 3.2, "Y–Mn": 3.32, "Sr–Y": 3.4, "Sr–Ga": 3.4, "Ga–Ga": 3.47, "Mn–Mn": 3.59, "Mn–Ga": 3.78, "Sr–Sr": 3.83}, "lowest_mixture_of_other_formulas": [{"formula": "SrMnO2", "space_group": "Pnma", "share_of_atoms": 0.385, "formation_energy_eV_per_atom": -2.532, "structure_is_from": "our own calculations"}, {"formula": "Sr3Ga4O9", "space_group": "P-1", "share_of_atoms": 0.308, "formation_energy_eV_per_atom": -2.631, "structure_is_from": "the Materials Project"}, {"formula": "Y2O3", "space_group": "Ia-3", "share_of_atoms": 0.192, "formation_energy_eV_per_atom": -3.96, "structure_is_from": "the Materials Project"}, {"formula": "MnO", "space_group": "Fm-3m", "share_of_atoms": 0.115, "formation_energy_eV_per_atom": -1.97, "structure_is_from": "the Materials Project"}], "energy_above_that_mixture_meV_per_atom": 43}, "notes_on_the_results": {"notes": ["DFT reaches this structure both by itself and after a learned potential has taken the relaxation's first steps. No distortion of lower symmetry was looked for, except any that an order of spins or orbitals brings, so the crystal may be unstable against one.", "Through its 8 O, Sr shares faces with 2 Sr, 1 Y and 3 Mn, edges with 1 Mn and 1 Ga, and corners with 5 Sr, 4 Y and 3 Ga. Through its 8 O, Y shares faces with 2 Sr, edges with 4 Y and 8 Mn, and corners with 8 Sr. Through its 5 O, Mn shares faces with 3 Sr, edges with 1 Sr and 4 Y, and corners with 4 Mn (Mn–O–Mn 153 to 154°) and 1 Ga. Through its 4 O, Ga shares edges with 2 Sr, and corners with 6 Sr, 2 Mn and 2 Ga (Ga–O–Ga 133°).", "The formation energy is relative to fcc Sr (ferromagnetic in r²SCAN, unlike the real metal; the moments lower that metal by about 8 meV per Sr atom), hcp Y (ferromagnetic in r²SCAN, unlike the real metal; the moments lower that metal by about 40 meV per Y atom), Mn's fitted energy, α-Ga and O₂'s fitted energy.", "No other structure of this formula was found to lie lower.", "Occupations of the d shells' natural orbitals, out of 1 for each spin, with U = 1.7 eV on Mn: Mn, majority 1.00, 0.99 × 2, 0.98, 0.95 and minority 0.14, 0.08, 0.05 × 2, 0.04."]}, "run_times": {"relaxation_and_ground_state": ["The learned potential PET-OMat, first guess at the structure, which DFT may not use (26 atoms): 10 s on 4 vCPUs (Intel Xeon).", "r²SCAN+U single point, 4 runs (26 atoms, 25 k-points, spin-polarised): 36 to 47 s each on 4 vCPUs (AMD EPYC), summing to 2.7 min.", "r²SCAN+U single point, 15 runs (spin-polarised): from 22 s (26 atoms, 72 k-points, light settings) to 72 s (52 atoms, 60 k-points) on 16 vCPUs (AMD EPYC), summing to 9.9 min.", "r²SCAN+U search for the lowest filling of the orbitals, 2 runs (26 atoms, 9 k-points, spin-polarised, light settings): 58 s each on 4 vCPUs (AMD EPYC).", "r²SCAN+U relaxation, 3 runs (spin-polarised, 7 steps): from 41 s (26 atoms, 48 k-points) to 81 s (52 atoms, 18 k-points) on 16 vCPUs (AMD EPYC), summing to 3.3 min.", "r²SCAN+U single point with band energies, 3 runs (52 atoms, 60 k-points, spin-polarised): from 1.8 min (bands at 25 k-points) to 2.5 min (bands at 46 k-points) on 16 vCPUs (AMD EPYC), summing to 6.4 min.", "Together these used 5.5 vCPU-hours."]}}